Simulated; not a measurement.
{"formula": "Sc3AlC", "space_group": "Pm-3m", "property": "phonon spectrum", "method": {"name": "harmonic phonons by finite displacements in r²SCAN", "program": "Our DFT code for the forces and phonopy 4.13 for the interpolation, with our own scripts for the force constants and sums", "known_error": "In our tests on crystals that r²SCAN makes metals without moments, the entropy at 298 K was typically 2% from the measured one and at worst 13% too low (13 crystals), the highest optical frequency at Γ, without any longitudinal shift, typically 4% and at worst 14% (14), and the zone's boundary wasn't tested."}, "notes": ["The force constants are from frozen waves at 6 distinct wavevectors, on a superlattice that is at least 15 Å across.", "The electrons are smeared by 0.15 eV, which weakens any anomaly that comes from the Fermi surface.", "The sums over the modes are given whether or not the crystal survives to each temperature, and leave out anharmonicity, thermal expansion and the electrons' part.", "The k-points can move a metal's low modes far: in our tests a denser mesh raised one by half in one metal, and made a large imaginary one real in another.", "An instability that the Fermi surface causes between the calculated wavevectors could be missed, as could a weak one to a uniform strain.", "The Debye temperature is that of a Debye spectrum with the same mean frequency, and can lie far from the usual one, which rests on the sound waves.", "The dispersion's lines are in the reciprocal axes of the conventional cell, and run from Γ up to the wave that doubles the primitive cell. A point with * is interpolated, which is least sure for the lowest branches, and can make a real mode imaginary."], "caution": "Some of these results are doubtful; see the notes after them.", "values": {"has_imaginary_modes": false, "highest_frequency_cm-1": 582, "optical_frequencies_at_gamma_cm-1": [193, 193, 193, 224, 224, 224, 284, 284, 284, 469, 469, 469], "frequencies_at_zone_boundary_cm-1": {"M": [90, 170, 170, 187, 187, 215, 224, 232, 232, 265, 274, 372, 473, 553, 553], "R": [96, 96, 96, 210, 210, 210, 251, 251, 251, 278, 278, 394, 557, 557, 557], "X": [145, 145, 176, 177, 177, 202, 224, 224, 224, 266, 266, 324, 484, 484, 582]}, "dispersion_cm-1": {"(ζ, 0, 0)": {"ζ = 0": [0, 0, 0, 193, 193, 193, 224, 224, 224, 284, 284, 284, 469, 469, 469], "ζ = 1/8*": [48, 48, 76, 191, 193, 193, 223, 223, 228, 282, 282, 288, 471, 471, 490], "ζ = 1/4*": [92, 92, 139, 185, 191, 191, 223, 223, 234, 276, 276, 301, 477, 477, 535], "ζ = 3/8*": [127, 127, 179, 182, 184, 184, 223, 223, 232, 269, 269, 316, 482, 482, 570], "ζ = 1/2": [145, 145, 176, 177, 177, 202, 224, 224, 224, 266, 266, 324, 484, 484, 582]}, "(ζ, ζ, 0)": {"ζ = 0": [0, 0, 0, 193, 193, 193, 224, 224, 224, 284, 284, 284, 469, 469, 469], "ζ = 1/8*": [66, 68, 105, 187, 193, 194, 223, 226, 229, 280, 281, 293, 473, 483, 500], "ζ = 1/4": [114, 121, 170, 172, 191, 202, 220, 229, 237, 266, 276, 320, 476, 513, 547], "ζ = 3/8*": [108, 164, 167, 175, 188, 216, 226, 231, 242, 253, 274, 355, 474, 542, 559], "ζ = 1/2": [90, 170, 170, 187, 187, 215, 224, 232, 232, 265, 274, 372, 473, 553, 553]}, "(ζ, ζ, ζ)": {"ζ = 0": [0, 0, 0, 193, 193, 193, 224, 224, 224, 284, 284, 284, 469, 469, 469], "ζ = 1/8*": [81, 81, 125, 184, 193, 193, 226, 226, 228, 279, 279, 297, 484, 484, 507], "ζ = 1/4*": [124, 124, 158, 194, 194, 207, 226, 234, 234, 273, 273, 332, 515, 515, 543], "ζ = 3/8*": [111, 111, 119, 206, 206, 216, 243, 245, 245, 275, 275, 375, 544, 544, 549], "ζ = 1/2": [96, 96, 96, 210, 210, 210, 251, 251, 251, 278, 278, 394, 557, 557, 557]}}, "density_of_states": {"bin_width_cm-1": 40, "percent_of_modes": [0, 1, 5, 10, 16, 23, 17, 2, 4, 1, 0, 2, 8, 8, 2]}, "mean_frequency_cm-1": 275, "mean_frequency_by_element_cm-1": {"Sc": 218, "Al": 217, "C": 504}, "debye_temperature_of_the_mean_frequency_K": 528, "widest_gap_cm-1": 75, "branch_groups": [{"branches": 12, "range_cm-1": [0, 394], "kinetic_energy_percent": {"Sc": 73, "Al": 25}}, {"branches": 3, "range_cm-1": [469, 582], "kinetic_energy_percent": {"C": 93}}], "zero_point_energy_meV_per_atom": 51.2, "vibrational_free_energy_meV_per_atom": {"50 K": 51, "100 K": 50, "200 K": 39, "298 K": 20, "600 K": -79, "1000 K": -267}, "vibrational_entropy_J_per_K_mol_atoms": {"50 K": 0.8, "100 K": 5.0, "200 K": 14.9, "298 K": 22.8, "600 K": 38.7, "1000 K": 51.1}, "isochoric_heat_capacity_J_per_K_mol_atoms": {"50 K": 2.7, "100 K": 10.1, "200 K": 18.0, "298 K": 21.2, "600 K": 23.9, "1000 K": 24.5}, "isochoric_specific_heat_at_298_K_J_per_g_K": 0.609, "mean_on_site_force_constant_N_per_m": {"Sc": 144, "Al": 77, "C": 184}, "rms_displacement_along_one_axis_at_298_K_Å": {"Sc": 0.074, "Al": 0.083, "C": 0.067}, "rms_displacement_along_one_axis_at_0_K_Å": {"Sc": 0.045, "Al": 0.055, "C": 0.055}}, "structure": {"cell": {"a": 4.502}, "sites": [["Sc", "3c", 0, 0.5, 0.5], ["Al", "1a", 0, 0, 0], ["C", "1b", 0.5, 0.5, 0.5]], "relaxed_in": "r²SCAN", "starting_structure": "a calculated one from the Materials Project"}, "ground_state": {"method": "r²SCAN", "program": "our DFT code", "energy_above_hull_meV_per_atom": 0, "magnetic_order": "none"}, "repeats": [{"of": "harmonic phonons", "report": ["VASP repeated the harmonic phonons with r²SCAN, on our DFT code's structure, at all its wavevectors.", "Stability of the harmonic phonons in r²SCAN: no mode is imaginary at the wavevectors that were calculated, and the interpolation finds none between them, though it can miss a weak instability to a uniform strain.", "At Γ the optical modes are at 193 (×3), 224 (×3), 284 (×3) and 468 (×3) cm⁻¹. The whole spectrum's top is 582 cm⁻¹.", "On the zone's boundary, where a wave doubles the cell, the lowest mode at each point is 90 cm⁻¹ at M, 96 cm⁻¹ at R and 145 cm⁻¹ at X. The softest has 100% of its kinetic energy on Sc. Sc moves furthest.", "Branches, with each element's share of their kinetic energy: 12 from 0 to 393 cm⁻¹ (73% Sc, 25% Al); 3 from 468 to 582 cm⁻¹ (93% C). The gap between them is 75 cm⁻¹ wide, and the frequency of its upper edge is 1.19 times that of its lower edge.", "The mean frequency is 275 cm⁻¹. By element it is 218 for Sc, 217 for Al and 503 for C. At 298 K the root-mean-square displacement along one axis is 0.074 Å for Sc, 0.083 Å for Al and 0.067 Å for C.", "The zero-point energy is 51.1 meV per atom, and the vibrational free energy, with it, is 20 meV per atom at 298 K, −79 at 600 K and −267 at 1000 K. At 298 K the entropy is 22.8 and the heat capacity at constant volume 21.2 J/(K·mol of atoms), which is 85% of 3R. These leave out anharmonicity, thermal expansion and the electrons' part.", "For this check both codes moved the atoms by about 0.025 Å, and not the first run's 0.003, so our test by energy that the electrons kept their state is looser. VASP's energy at rest isn't tested, since the codes' energies can't be compared.", "VASP repeated the forces on our DFT code's structure."], "run_times": {"this_calculation": ["Our DFT code, r²SCAN single point, 15 runs: from 14 s (5 atoms, 1,024 k-points) to 57 s (20 atoms, 256 k-points) on 16 vCPUs (AMD EPYC), summing to 9.0 min.", "phonopy, phonon spectrum and thermal properties from given force constants (5 atoms): 2 s on 4 vCPUs (AMD EPYC)."]}}], "notes_on_the_results": {"notes": ["The zone's boundary is listed only where a wave doubles the cell. The softest mode there has 100% of its kinetic energy on Sc. Sc moves furthest.", "It's calculated as a metal, without LO–TO splitting, so if the real crystal has a gap, the top of each band of modes may be too low."]}, "run_times": {"this_property": ["Our DFT code, r²SCAN single point (5 atoms, 1,024 k-points): 9 s on 4 vCPUs (AMD EPYC).", "Our DFT code, r²SCAN single point, 15 runs: from 11 s (5 atoms, 1,024 k-points) to 55 s (20 atoms, 256 k-points) on 16 vCPUs (AMD EPYC), summing to 8.8 min.", "phonopy, phonon spectrum and thermal properties from given force constants (5 atoms): 2 s on 4 vCPUs (AMD EPYC).", "phonopy, phonon density of states from given force constants (5 atoms): 3 s on 4 vCPUs (AMD EPYC).", "phonopy, phonon dispersion from given force constants (5 atoms): 2 s on 4 vCPUs (AMD EPYC).", "Together these used 2.4 vCPU-hours."]}}